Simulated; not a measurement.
{"formula": "MgZn2", "space_group": "P6_3/mmc", "property": "orbital make-up of the electronic states", "method": {"name": "r²SCAN, with Löwdin's projections of the states", "program": "our DFT code", "known_error": "In our tests on 61 crystals, our DFT code and VASP agreed within 0.05 eV on a centre and 1 point on a share nine times in ten, but another choice of orbitals often changes a share by 10 to 60% of itself, and typically moves a centre by 0.1 eV, or by 0.3 for an early metal's d and 0.7 for a metal's p."}, "notes": ["Our DFT code projects the states on free atoms' orbitals, made orthogonal by Löwdin's method, and our own script averages over energy, so counts and shares are approximate.", "A shell's centre is the mean energy of the middle 80% of its filled states, over all its element's atoms, and its marks are the means around their 10% and 90% points. Its count includes its share of the bonds, so a formally empty shell has one too.", "In our tests against measurement (in arXiv:1505.05245 and arXiv:2007.11150), r²SCAN put the d states of Zn and Cd 1.6 to 3.2 eV too high.", "Energies are from the Fermi level, and states are counted down to −17 eV. A shell may have gaps between its marks, so its centre is a mean and needn't be a level. Weight in a distant band can pull a mark far out, and the centre too.", "Densities of states are of both spins, and are converged to about 5%, except beside narrow peaks and in dips. Those at the Fermi level are averaged over about 0.1 eV, so beside a steep edge they take in its tail."], "caution": "Some of these results are doubtful; see the notes after them.", "structure": {"cell": {"a": 5.131, "c": 8.426}, "sites": [["Mg", "4f", "1/3", "2/3", 0.0625], ["Zn", "2a", 0, 0, 0], ["Zn", "6h", 0.8306, 0.6612, 0.25]], "relaxed_in": "r²SCAN", "starting_structure": "a calculated one from the Materials Project"}, "values": {"filled_shells": {"Zn 3d": {"electrons_per_atom": 10.0, "centre_eV": -7.96, "lower_mark_eV": -8.5, "upper_mark_eV": -7.4}}, "states_at_the_fermi_level_per_eV_per_atom": 0.21, "mean_states_per_eV_per_atom_in_ranges_from_the_fermi_level": {"−1.5 to 0 eV": 0.25, "−0.3 to 0 eV": 0.22, "0 to 0.3 eV": 0.22, "0 to 1.5 eV": 0.26}, "shares_at_the_fermi_level_percent": {"Zn 3d": 2, "the rest": 98}, "states_at_the_fermi_level_per_eV_per_atom_of_its_element": {"Zn 3d": 0.005}}, "ground_state": {"method": "r²SCAN", "program": "our DFT code", "energy_above_hull_meV_per_atom": 0, "magnetic_order": "none"}, "notes_on_the_results": {"notes": ["Within 1.5 eV of the Fermi level the density of states, per eV and atom and averaged over about 0.1 eV, is highest (0.37) at +1.40 eV. Within 1.5 eV of the Fermi level it is lowest (0.20) at +0.05 eV.", "The rest of the states lies in shells that aren't named, such as most elements' outer s, or in no orbital, as between the atoms. At the Fermi level it is so large that the named shells are a poor description. Most metals' empty p shells aren't projected on, so their neighbours' counts and shares take in part of that weight."]}, "run_times": {"this_property": ["Our DFT code, r²SCAN single point with density of states (12 atoms, 320 k-points, 1,800-point k-mesh for the density of states): 12 s on 16 vCPUs (AMD EPYC)."]}}